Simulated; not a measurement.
{"formula": "Ba4HfO6", "space_group": "R-3c", "property": "surface energy and band edges", "of": {"face": "(1 0 -1 1)", "termination": "half a plane of Ba, with O at 0.16 Å beneath it as cut"}, "method": {"name": "r²SCAN on a slab", "program": "dft"}, "notes": ["The cut leaves half of one plane on each side, and a face that ends in a whole plane can have very different values.", "The cut breaks 23.9 Ba–O (2.63 to 2.96 Å) and 3.7 Hf–O (2.12 Å) bonds per nm², for the two new faces together.", "The slab is bare and stoichiometric. A learned potential (PET-OMat) chose its cut and starting positions, from which r²SCAN relaxed it, with its middle held.", "The values leave out spin–orbit coupling.", "The remaining notes are on the crystal's structure and ground state.", "The gap in r²SCAN is typically 20 to 30% too narrow, by our tests."], "caution": "Some of these results are doubtful; see the notes after them.", "values": {"surface_energy_J_per_m2": null, "ionisation_energy_eV": null, "electron_affinity_eV": null}, "structure": {"cell": {"a": 10.391, "c": 12.909}, "sites": [["Ba", "6a", 0, 0, 0.25], ["Ba", "18e", 0.3612, 0, 0.25], ["Hf", "6b", 0, 0, 0], ["O", "36f", 0.0229, 0.1762, 0.4043]], "relaxed_in": "r²SCAN", "starting_structure": "a calculated one from the Alexandria database", "slab": {"atoms": 88, "thickness_A": 14.8, "surface_cell": {"a": 10.39, "b": 10.49, "gamma": 90.0}}}, "ground_state": {"method": "r²SCAN", "program": "dft", "energy_above_hull_meV_per_atom": 58, "magnetic_order": "none"}, "notes_on_the_results": {"notes": ["More than 3.5 Å below the face, neighbouring atoms move 0.5 Å against each other as the slab relaxes, so it may no longer be a piece of this crystal. So its figures are unreliable, and none is given as a value."], "on_the_method": {"known_error": "None applies, since it gives no value."}}, "run_times": {"this_property": ["The learned potential PET-OMat, first guess at the structure, which DFT may not use (22 atoms): 10 s on 4 vCPUs (AMD EPYC).", "The learned potential PET-OMat, screening and relaxations of candidate slabs, 3 runs (at most 128 atoms): from 4.7 min (1 face) to 10 min (12 faces) on 16 vCPUs (AMD EPYC), summing to 20 min.", "r²SCAN relaxation in a fixed cell, 11 runs (cell with vacuum): from 20 s (44 atoms, 6 k-points, 5 steps) to 92 s (66 atoms, 9 k-points, 9 steps) on 16 vCPUs (AMD EPYC), summing to 9.0 min.", "r²SCAN single point, 17 runs: from 12 s (44 atoms, 4 k-points, cell with vacuum) to 43 s (88 atoms, 4 k-points, cell with vacuum) on 16 vCPUs (AMD EPYC), summing to 7.5 min.", "r²SCAN single point, 6 runs: from 19 s (22 atoms, 36 k-points) to 55 s (44 atoms, 4 k-points, cell with vacuum) on 4 vCPUs (AMD EPYC), summing to 3.6 min.", "r²SCAN single point with band energies, 5 runs (66 atoms, cell with vacuum): from 56 s (6 k-points, bands at 17 k-points) to 1.8 min (9 k-points, bands at 20 k-points) on 16 vCPUs (AMD EPYC), summing to 6.7 min.", "r²SCAN single point with band energies (22 atoms, 3×3×3 k-mesh, bands at 1 k-point): 12 s on 4 vCPUs (AMD EPYC).", "HSE06 single point with band energies (22 atoms, 3×3×3 k-mesh, bands at 1 k-point): 24 s on 16 vCPUs (AMD EPYC).", "HSE06 single point, 5 runs (44 atoms, 4 k-points, cell with vacuum): 71 to 92 s each on 16 vCPUs (AMD EPYC), summing to 6.6 min.", "Together these used 14 vCPU-hours.", "These runs were for 6 cuts of its faces together."]}}